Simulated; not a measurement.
{"material": "amorphous HfSiO₄", "defect": "N in place of O", "method": "These results are calculated by density functional theory, in the hybrid HSE06 unless a key names another functional. The film is modelled by 6 periodic cells, with no surface, which were chosen from 8 for a low energy, a wide gap and few dangling bonds. First the learned potential PET-MAD-S 1.6 quenched them from the melt at about 70 K/ps, with springs to keep hot anions from pairing. r²SCAN then aged each by keeping whichever of over 100 local disturbances lowered it, and r²SCAN+rVV10 relaxed it to zero stress. Plain r²SCAN then relaxed its atoms once more. Each site is a random O atom of a cell. The film only relaxes about the defect, and isn't melted or annealed with it, so an impurity that was there during growth may be bonded otherwise. Our plane-wave PAW DFT code relaxed each charge at fixed volume and spin, first in r²SCAN (500 eV) from distorted starts and from the neighbouring charges' structures, and then in HSE06 (450 eV) from the best of those, at Γ. Spin–orbit coupling and zero-point motion are left out. Charged cells have Kumagai and Oba's correction, and vertical levels that of Gake et al., both in our own code, with the film's dielectric constants from perturbation theory in r²SCAN, at Γ in one to three of its cells.", "known_error": "In our tests, mostly on vacancies, H and main-group guests in oxides and nitrides, a site's thermodynamic level in HSE06 moved by 0.05 eV in VASP at the same structures (root mean square), by 0.2 in a cell four times as large, and by 0.2 with 60% more starts, which moved a mean of six sites by 0.1. Most hardly moved, and a few by 1 eV or more. Those starts moved HSE06's vertical levels by 0.4 eV, and formation energies in both HSE06 and r²SCAN by 0.2, apart from two sites in Si₃N₄. Where we compared them, HSE06's gaps of such cells lay from about 1.5 eV under measured ones (SiO₂ and AlN) to about 1 over (Nb₂O₅), so whether a level near an edge is in a real film's gap isn't settled.", "check_against_measurements": "In HSE06, eleven vertical levels in amorphous oxides were 0.9 eV from measured absorption, photoemission and detrapping energies (root mean square), which misses our bar of 0.6, though an absorption also has the attraction that these leave out. The error in a change was 1.2 eV, against 2.1 for predicting none. HSE06's thermodynamic levels in two silicate glasses failed against redox potentials in melts: under 80% of pairs were in order, and changes were worse than predicting none. A melt compensates each charge and these cells don't, and the errors follow the defect's charge, by about 1 eV for each unit.", "definitions": "A level is the Fermi level at which two relaxed charges are equal in energy, whatever barrier lies between them. A vertical level keeps the atoms of its first charge, and has no attraction between electron and hole. Each method's edges are its own highest filled and lowest empty levels of the same cell with nothing added. They can be tail states, and they and the film's own traps can lie on the miscoordinated atoms that a fast quench leaves. U is the level at which a charge gains an electron less that at which it loses one. It is given only at sites where every carrier is on or beside the defect, so its mean needn't be the difference of the mean levels. A carrier counts as spread if under about half of it lies in a sphere of 15 atoms' volume. So small a cell can't hold a shallow, hydrogen-like state. A state with no unpaired electron is spin-restricted. Each method has its own state of each charge, which is the lowest that it found, except that one with a spread carrier has to be 0.7 eV lower to count, and one with a carrier trapped elsewhere 0.5 eV. Charges that weren't tried can be lower, as the film itself can trap further carriers. A bond is any contact within 0.45 Å of the covalent radii's sum that no third atom bridges at over 80°. Formation energies have the Fermi level at the method's own valence edge, and exchange atoms with N₂ molecules and O₂ molecules. They leave out what the glass itself gained, where undoing the defect shows a gain. An atom's spin or share is that in its Voronoi cell.", "charges_tried": ["+1", "0", "−1"], "site": "1 of 6", "place_angstrom": [0.63, 8.27, 6.69], "bonds_of_the_O_that_was_there_in_r2scan": "Si at 1.71, Hf at 2.07, Hf at 2.14 Å", "the_host_cells_atoms_by_number_of_bonds_in_r2scan": {"Hf": {"5": 2, "6": 12, "7": 2, "8": 2}, "O": {"2": 36, "3": 31, "4": 5}, "Si": {"4": 17, "5": 1}}, "structure_before_relaxing_made_from_the_r2scan_host": {"lattice_angstrom": [[11.572, 0.355, 0.356], [0.357, 11.033, -0.283], [0.352, -0.285, 11.253]], "positions_angstrom": {"Hf1": [3.25, 3.2, 6.67], "Hf2": [8.77, 5.44, 6.01], "Hf3": [0.59, 6.2, 6.61], "Hf4": [2.67, 8.62, 6.15], "Hf5": [2.84, 6.57, 9.41], "Hf6": [0.67, 9.71, -0.12], "Hf7": [3.5, 2.41, 3.36], "Hf8": [0.32, 1.63, 1.77], "Hf9": [6.57, 3.13, 6.55], "Hf10": [3.47, 0.75, 0.31], "Hf11": [0.49, 3.52, 4.79], "Hf12": [5.27, 6.72, 6.67], "Hf13": [10.59, 7.65, 10.1], "Hf14": [1.68, 0.74, 9.2], "Hf15": [11.48, 4.37, 10.07], "Hf16": [1.31, 0.48, 5.88], "Hf17": [6.05, 4.79, 9.26], "Hf18": [9.54, 1.51, 6.75], "O19": [0.95, 11.45, 3.17], "O20": [2.25, 2.2, 5.0], "O21": [1.36, 9.3, 1.7], "O22": [9.23, 7.22, 6.86], "O23": [10.44, 0.63, 1.52], "O24": [2.72, 4.37, 1.02], "O25": [3.57, 7.61, -0.39], "O26": [12.03, 2.6, 9.55], "O27": [6.79, 7.86, 6.3], "O28": [2.51, 6.87, 7.48], "O29": [1.27, 7.74, 10.05], "O30": [8.77, 8.81, 4.76], "O31": [7.35, 1.3, 6.93], "O32": [4.82, 6.25, 8.56], "O33": [0.79, 5.78, 1.98], "O34": [4.19, 7.6, 5.08], "O35": [7.98, 6.93, 1.69], "O36": [8.7, 7.55, 10.51], "O37": [-0.24, 2.93, 3.08], "O38": [8.14, 6.01, 4.29], "O39": [10.87, 5.4, 5.78], "O40": [4.35, 8.7, 7.47], "O41": [11.38, 2.32, 6.17], "O42": [5.96, 10.83, 7.88], "O43": [2.33, 1.64, 7.45], "O44": [4.88, 3.63, 7.69], "O45": [1.59, -0.82, 7.57], "O46": [10.54, 9.04, 8.75], "O47": [7.94, 2.31, 10.97], "O48": [7.37, 4.51, 2.29], "O49": [1.61, 0.21, 11.35], "O50": [9.88, 5.38, 2.55], "O51": [4.13, 5.16, 5.46], "O52": [1.75, 9.58, 4.54], "O53": [8.53, -0.8, 2.84], "O54": [9.13, 0.39, 5.13], "O55": [3.86, 10.68, 9.33], "O56": [8.26, 9.83, 7.06], "O57": [7.31, 3.33, 8.68], "O58": [2.26, 4.65, 9.83], "O59": [8.8, 3.46, 6.42], "O60": [4.78, 4.02, 10.45], "O61": [3.35, 6.24, 2.9], "O62": [3.01, 2.12, 10.37], "O63": [1.59, 4.37, 6.51], "O64": [11.44, 6.11, 8.83], "O65": [4.05, 9.95, 0.64], "O66": [9.31, 1.62, 8.73], "O67": [11.15, 5.99, 11.46], "O68": [11.04, 9.53, 3.81], "O69": [12.18, 10.65, 9.55], "O70": [4.76, 1.98, 5.74], "O71": [7.08, 1.96, 2.25], "O72": [11.33, 11.1, 6.94], "O73": [7.05, 5.64, 10.69], "O74": [2.15, 4.15, 3.54], "O75": [9.59, 4.01, 9.84], "O76": [5.38, 1.24, 0.36], "O77": [3.33, -0.32, 5.83], "O78": [6.33, 10.63, 5.29], "O79": [10.3, 9.41, 0.4], "O80": [6.86, 3.3, 4.59], "O81": [6.02, 8.14, 0.68], "O82": [4.99, 3.48, 2.77], "O83": [5.7, 8.91, 9.7], "O84": [4.37, 0.65, 3.6], "O85": [2.46, 1.77, 1.84], "O86": [7.9, 0.17, 0.53], "O87": [1.85, 6.72, 5.0], "O88": [11.48, 3.96, 0.87], "O89": [6.81, 5.27, 6.91], "Si90": [6.59, 3.31, 3.01], "Si91": [7.07, 10.86, 6.71], "Si92": [3.26, 3.67, 10.72], "Si93": [2.26, 5.2, 2.3], "Si94": [9.12, -0.37, 1.41], "Si95": [0.91, 9.81, 3.16], "Si96": [11.12, 5.43, 1.56], "Si97": [4.96, 9.76, 8.54], "Si98": [8.31, 8.41, 6.26], "Si99": [9.52, 10.05, 4.04], "Si100": [4.74, 8.7, -0.11], "Si101": [7.26, 7.19, 0.26], "Si102": [11.75, 9.94, 8.05], "Si103": [6.94, 1.49, 0.7], "Si104": [8.58, 2.77, 9.56], "Si105": [3.35, 6.29, 4.53], "Si106": [4.61, 0.39, 5.17], "Si107": [8.31, 5.74, 2.7], "N108": [0.63, 8.27, 6.69]}}, "gap_in_hse06_ev": 5.88, "gap_in_r2scan_ev": 4.72, "levels": [{"charges": "+1/0", "above_valence_edge_in_hse06_ev": 2.43, "below_conduction_edge_in_hse06_ev": 3.45, "above_valence_edge_in_r2scan_ev": 1.42}, {"charges": "0/−1", "above_valence_edge_in_hse06_ev": 2.5, "below_conduction_edge_in_hse06_ev": 3.38, "above_valence_edge_in_r2scan_ev": 1.71}], "vertical_levels": [{"from_charge": "0", "to_charge": "+1", "above_valence_edge_in_hse06_ev": 0.01, "below_conduction_edge_in_hse06_ev": 5.87}, {"from_charge": "0", "to_charge": "−1", "above_valence_edge_in_hse06_ev": 3.99, "below_conduction_edge_in_hse06_ev": 1.89}, {"from_charge": "−1", "to_charge": "0", "above_valence_edge_in_hse06_ev": 1.13, "below_conduction_edge_in_hse06_ev": 4.75}], "u_by_charge_in_hse06_ev": {"0": 0.08}, "states_in_hse06": [{"charge": "+1", "unpaired_electrons": 0, "carriers": "on or beside the defect", "lowest_of_the_charges_tried_at_fermi_levels": "below 2.43 eV", "formation_energy_in_hse06_ev": 2.81, "formation_energy_in_r2scan_ev": 3.72, "correction_included_in_hse06_ev": 0.18, "bonds_of_the_added_N": "O at 1.47, Si at 1.81, Hf at 2.13, Hf at 2.17 Å", "new_bonds_between_anions": ["O28–N108 at 1.47 Å"], "other_minima": [{"uncorrected_energy_over_this_in_hse06_ev": 0.8, "unpaired_electrons": 2}], "unpaired_electrons_tried_in_either_method": [0, 2], "starts": {"HSE06": 2, "r²SCAN": 12}, "largest_force_ev_per_angstrom": 0.024, "relaxed_positions_of_atoms_that_moved_over_0.15_angstrom": {"Hf3": [0.4, 6.13, 6.54], "Hf4": [2.79, 8.78, 6.06], "O22": [9.5, 7.22, 6.74], "O27": [7.02, 7.71, 6.29], "O28": [2.12, 7.42, 7.62], "O32": [4.54, 6.21, 8.36], "O40": [4.49, 8.71, 7.37], "O73": [6.98, 5.73, 10.54], "Si98": [8.48, 8.39, 6.22], "N108": [0.97, 8.12, 7.04]}}, {"charge": "0", "unpaired_electrons": 1, "carriers": "on or beside the defect", "lowest_of_the_charges_tried_at_fermi_levels": "above 2.43 eV and below 2.50 eV", "formation_energy_in_hse06_ev": 5.24, "formation_energy_in_r2scan_ev": 5.14, "bonds_of_the_added_N": "Si at 1.75, Hf at 2.14, Hf at 2.15 Å", "atoms_with_most_spin": [{"atom": "N108", "spin": 0.8}, {"atom": "O28", "spin": 0.11, "from_the_added_atom_angstrom": 2.3, "bonds": "Hf at 1.99, Hf at 2.19, Hf at 2.21 Å"}], "unpaired_electrons_tried_in_either_method": [1], "starts": {"HSE06": 1, "r²SCAN": 13}, "largest_force_ev_per_angstrom": 0.03, "relaxed_positions_of_atoms_that_moved_over_0.15_angstrom": {"O28": [2.37, 6.96, 7.53], "O45": [1.79, -0.65, 7.51], "O46": [10.32, 9.08, 8.89], "O77": [3.37, -0.25, 5.66], "O84": [4.48, 0.76, 3.52], "Si102": [11.5, 9.92, 8.17]}}, {"charge": "−1", "unpaired_electrons": 0, "lowest_of_the_charges_tried_at_fermi_levels": "above 2.50 eV", "formation_energy_in_hse06_ev": 7.74, "formation_energy_in_r2scan_ev": 6.85, "correction_included_in_hse06_ev": 0.16, "bonds_of_the_added_N": "Si at 1.69, Hf at 2.02, Hf at 2.06 Å", "unpaired_electrons_tried_in_either_method": [0], "starts": {"HSE06": 1, "r²SCAN": 8}, "largest_force_ev_per_angstrom": 0.032, "relaxed_positions_of_atoms_that_moved_over_0.15_angstrom": {"Hf4": [2.53, 8.61, 6.26], "Hf7": [3.52, 2.56, 3.26], "Hf16": [1.46, 0.52, 5.83], "O28": [2.59, 6.72, 7.45], "O45": [1.82, -0.65, 7.46], "O46": [10.28, 9.14, 8.89], "O77": [3.39, -0.16, 5.58], "O84": [4.53, 0.87, 3.48], "Si102": [11.51, 9.86, 8.11], "Si106": [4.71, 0.53, 5.04], "N108": [0.62, 8.21, 6.92]}}]}